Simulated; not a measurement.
{"formula": "Sc2TiCo2", "space_group": "Immm", "property": "magnetic ordering temperature, exchange couplings and magnons", "method": {"name": "r²SCAN linear response, with a classical Monte Carlo", "program": "The DFT code and UppASD 6.0.2"}, "notes": ["The spins are turned slightly, with all the electrons free to relax, and the energy is mapped on E = −Σ J e·e over pairs of unit vectors, so a positive J favours parallel spins.", "The model leaves out anisotropy, which can hold a collinear order against a small gain.", "The Curie–Weiss temperature is much rougher than an ordering temperature, and can have the wrong sign where couplings compete.", "A coupling's neighbours are the number of such pairs that an atom of its first site has, on average.", "The remaining notes are on the crystal's structure and ground state.", "r²SCAN puts the magnetic metals Cr, Fe and Co too low in energy beside many of their compounds, so one that has been made can seem unstable, most of all where that element is among its competing phases."], "caution": "Some of these results are doubtful; see the notes after them.", "structure": {"cell": {"a": 3.724, "b": 5.275, "c": 8.343}, "sites": [["Sc", "4i", 0, 0, 0.2958], ["Ti", "2b", 0, 0.5, 0.5], ["Co", "4g", 0, 0.2834, 0]], "relaxed_in": "r²SCAN", "starting_structure": "a calculated one from the Alexandria database"}, "values": {"neel_temperature_K": null, "mean_field_temperature_K": null, "curie_weiss_temperature_K": -28, "model_keeps_the_order": false, "magnon_bandwidth_meV": null, "mean_spins_with_what_they_induce_μB": {"Ti": 0.45, "Co": 0.2}, "chief_couplings": [{"pair": "Co–Co", "distance_Å": 2.29, "neighbours": 1, "spins": "parallel", "J_meV": 1.73}, {"pair": "Co–Co", "distance_Å": 2.99, "neighbours": 1, "spins": "opposed", "J_meV": 0.53}, {"pair": "Co–Co", "distance_Å": 3.72, "neighbours": 2, "spins": "opposed", "J_meV": -0.85}, {"pair": "Co–Co", "distance_Å": 4.78, "neighbours": 2, "spins": "parallel", "J_meV": -1.15}, {"pair": "Ti–Co", "distance_Å": 2.39, "neighbours": 4, "spins": "half opposed", "J_meV": -3.68}, {"pair": "Ti–Co", "distance_Å": 4.32, "neighbours": 4, "spins": "parallel", "J_meV": 1.2}, {"pair": "Ti–Ti", "distance_Å": 3.72, "neighbours": 2, "spins": "opposed", "J_meV": -3.91}, {"pair": "Ti–Ti", "distance_Å": 5.27, "neighbours": 8, "spins": "half opposed", "J_meV": 0.95}, {"pair": "Ti–Ti", "distance_Å": 5.27, "neighbours": 2, "spins": "opposed", "J_meV": 0.52}]}, "ground_state": {"method": "r²SCAN", "program": "dft", "energy_above_hull_meV_per_atom": 122, "magnetic_order": "antiferromagnetic", "kind_of_order_is_decided_in_this_method": false}, "notes_on_the_results": {"notes": ["In this calculation it is a metal. The spins of Co are given the atoms' own moments, by Hirshfeld's partitioning, since the DFT code's figure for the moment that turns with each is much smaller, or of the other sign. The magnons depend on that choice, and are rough.", "All of one atom's couplings add up to: Ti +16.8, Co +4.08 meV. In such a sum each counts as positive where it favours this order. The model fades them out between 12 and 24 Å, and each sum is of the faded ones, though the chief couplings are given whole. Couplings that aren't listed change these sums markedly. In the model, parallel spins lie 8.2 meV per spin above this order, with the structure held.", "Cooled in UppASD, the model ends in a spiral or canted state, 0.87 meV per spin below this order. That gain is 17.5% of the cooled state's energy. In that state the Ti–Co pairs at 2.39 Å that are parallel in this order have a mean cosine of −0.56, and the Ti–Ti pairs at 3.72 Å that are opposed in this order have a mean cosine of −0.17.", "In a classical Monte Carlo (UppASD) the cooled state orders at 16 K, against 46 K in mean field. Since that state isn't the collinear order that was calculated, neither of its temperatures is given as a value. Couplings from small turns may not hold so far from the calculated order, so they suggest only that turning some spins would lower it. Moments this small change their size as they turn, which the model leaves out, so the temperatures may be wrong by a factor of two or more.", "The response is on a k-mesh of 700 points, with a smearing of 0.1 eV.", "A metal's distant couplings converge slowly. In our test on 142 metals of up to 16 atoms, by the force theorem, a k-mesh 1.5 times as fine, with the couplings faded out by 36 Å, changed the mean-field temperature by a median 1%. It changed those stiffnesses and magnon speeds that we would give as values by a median 3%, and one in ten by over 14%, and it reversed the order's stability against small turns in 9 of the metals.", "The remaining notes are on the crystal's structure and ground state.", "The magnetic order is undecided, since the lowest states are too close to rank with confidence. DFT often gives a metal weak moments that the real one lacks, so this one's may not be real."]}, "run_times": {"this_property": ["r²SCAN single point (10 atoms, 100 k-points, spin-polarised, light settings): 22 s on 4 vCPUs (AMD EPYC).", "r²SCAN single point with exchange couplings (10 atoms, 700 k-points, spin-polarised): 45 min on 16 vCPUs (Intel Xeon).", "UppASD, classical Heisenberg Monte Carlo temperature scan with the model's ground state (6 spins and 6,328 couplings per cell, supercells of some thousands of spins): 12 min on 4 vCPUs (AMD EPYC).", "Together these used 13 vCPU-hours."]}}